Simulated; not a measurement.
{"material": "amorphous Hf₅₉Al₂₉Y₁₂ oxide", "family": "amorphous high-κ oxides", "design": {"base": "Hf", "second": "Y", "second_percent": 12, "third": "Al", "third_percent": 29, "fourth": null, "fourth_percent": 0, "nitrogen": 0}, "nominal_atomic_percent": {"Al": 10.38, "Hf": 21.11, "O": 64.22, "Y": 4.29}, "method": "One cell of this glass, which learned potentials quenched from the melt and DFT then relaxed. One cell's values scatter about the glass's. Springs kept the hot anions from pairing. So fast a quench leaves more disorder than a real glass has, and the composition may really crystallise or unmix. VASP then calculated the cells in r²SCAN+rVV10 at one k-point, without spin. A cell counts as relaxed if no force is over 0.15 eV/Å. A learned potential proposes how the ions follow a strain or a field, and directions in which it slides are pinned. That can leave one cell's modulus a fifth too high. The moduli are Voigt's averages, an upper bound. Neighbours are counted within 1.32 times the cation's usual distance to its three nearest anions, and their means are over the cations. The mean bond length averages each kind of bond's median. The formation energy is from the elements' crystals and molecules, whose runs had their own cutoff and k-meshes, with no correction. The electrons' responses are plain r²SCAN's. The spectrum is of independent electrons on a finer mesh, with the empty bands raised by HSE06's shift. Tauc's line is fitted where α is 30,000 to 200,000 per cm, and no gap is given where it ends well below the cells' lowest transitions. The index is at 633 nm, from ε∞ in a finite field, with that spectrum's dispersion.", "check_against_measurements": {"summary": "Against measurements on dense films and bulk glasses of oxides and oxynitrides, this method's mean error, and its root-mean-square error in a change, were: density 1% low and 5% (45 cases); Young's modulus 18% low and 21% (29 cases); index 1% high and 3% (34 cases); dielectric constant κ 3% low and 37% (76 cases); Tauc gap 13% low and 23% (31 cases, and 1 with no value). Over amorphous materials of all sorts, they were 1% high and 2% for 50 bond lengths, and 1% high and 13% for 53 coordination numbers. No formation energy or thermal conductivity was compared.", "properties": {"density": {"bar": "met", "least_change_taken_as_resolved": "12%"}, "Young's modulus": {"bar": "missed, with an error in a change of 21% (23% among films), against a bar of 11% and 64% for predicting no change", "least_change_taken_as_resolved": "26%"}, "refractive index": {"bar": "missed, with an error in a change of 4.1% among films, against a bar of 3.5% and 19% for predicting no change", "least_change_taken_as_resolved": "7%"}, "dielectric constant κ": {"bar": "missed, with an error in a change of 37% (45% among films), against a bar of 15% and 90% for predicting no change", "least_change_taken_as_resolved": "57%"}, "Tauc gap": {"bar": "missed, with an error in a change of 23%, against a bar of 9% and 39% for predicting no change", "least_change_taken_as_resolved": "26%"}, "mean bond length": {"bar": "missed, with an error in a change of 2.7% among films, against a bar of 2% and 22% for predicting no change", "least_change_taken_as_resolved": "4%"}, "mean coordination number": {"bar": "missed, with an error in a change of 13% (15% among films), against a bar of 10% and 69% for predicting no change", "least_change_taken_as_resolved": "17%"}}}, "atoms_in_the_cell": {"Al": 10, "Hf": 21, "O": 63, "Y": 4}, "density_g_per_cm3": 7.534, "youngs_modulus_gpa": 145.016, "mean_coordination": 5.857, "mean_bond_length_angstrom": 2.064, "formation_energy_ev_per_atom": -3.618, "bulk_modulus_gpa": 132.418, "shear_modulus_gpa": 55.035, "failures": [], "structure_from_the_learned_potential": {"cubic_cell_side_angstrom": 10.609, "positions_angstrom": {"Al": [[8.991, 5.089, 6.658], [3.33, 1.479, 7.028], [9.448, 0.954, 3.871], [9.24, 8.253, 7.22], [0.265, 10.062, 9.211], [7.122, 4.897, 4.107], [8.342, 9.32, 10.202], [4.706, 6.079, 9.004], [0.834, 10.001, 6.011], [8.033, 3.234, 9.064]], "Hf": [[5.142, 7.446, 3.377], [5.733, 3.987, 7.241], [3.894, 10.395, 4.751], [2.743, 7.827, 0.978], [1.718, 3.089, 1.93], [3.299, 0.807, 0.08], [5.711, 8.705, 10.498], [9.679, 1.837, 6.663], [2.519, 4.726, 7.304], [7.529, 6.103, 0.728], [5.898, 8.046, 6.562], [8.995, 3.308, 1.651], [0.29, 4.813, 4.538], [2.062, 7.598, 4.822], [6.31, 0.487, 2.25], [2.972, 8.625, 7.988], [5.982, 0.522, 8.062], [6.778, 1.518, 5.238], [10.528, 6.694, 1.848], [0.954, 2.762, 9.337], [0.396, 0.019, 1.61]], "O": [[8.665, 2.267, 4.836], [2.789, 10.361, 6.824], [3.203, 1.6, 5.212], [4.205, 4.362, 8.687], [2.177, 1.085, 1.902], [6.986, 10.228, 9.474], [1.548, 6.308, 0.563], [8.154, 4.049, 10.59], [9.897, 10.016, 3.066], [6.384, 2.575, 8.976], [9.725, 10.326, 0.083], [6.655, 7.746, 4.694], [5.578, 10.322, 6.065], [1.032, 4.691, 8.733], [1.949, 9.582, 4.483], [4.958, 9.589, 3.196], [3.624, 3.79, 2.038], [5.746, 6.231, 7.508], [10.277, 3.859, 6.285], [5.053, 1.418, 0.894], [7.595, 8.676, 7.097], [2.147, 2.659, 7.599], [9.604, 2.472, 8.689], [0.979, 8.654, 1.549], [8.626, 5.424, 4.953], [10.429, 4.707, 2.518], [1.302, 0.701, 10.019], [0.163, 0.227, 7.598], [0.069, 0.854, 5.221], [4.035, 8.076, 5.404], [4.074, 4.398, 6.113], [5.155, 2.065, 6.793], [9.533, 6.257, 0.123], [5.91, 5.42, 10.261], [9.662, 8.731, 8.887], [1.713, 5.697, 5.7], [9.615, 6.523, 7.397], [5.304, 1.482, 3.823], [1.471, 8.267, 6.686], [7.107, 9.625, 1.182], [7.764, 1.159, 7.033], [7.435, 7.733, 10.063], [5.473, 5.507, 3.795], [7.801, 4.253, 7.612], [4.055, 0.886, 8.782], [10.33, 1.865, 2.559], [1.751, 3.628, 3.907], [7.67, 0.102, 3.997], [5.857, 7.329, 1.536], [3.117, 7.299, 2.908], [6.463, 3.612, 5.211], [9.902, 8.954, 5.755], [7.646, 4.692, 2.414], [7.69, 1.873, 1.923], [3.883, 9.557, 0.593], [3.074, 6.584, 8.013], [8.655, 7.279, 2.242], [0.191, 3.209, 0.511], [5.023, 8.984, 8.304], [2.718, 2.82, 10.51], [4.126, 7.34, 10.119], [1.638, 8.755, 9.447], [0.382, 6.851, 3.876]], "Y": [[8.598, 8.552, 4.051], [4.893, 3.534, 0.158], [0.373, 6.697, 9.21], [4.135, 3.452, 4.156]]}}, "structure_relaxed_by_dft": {"cubic_cell_side_angstrom": 10.585, "positions_angstrom": {"Al": [[8.965, 5.084, 6.654], [3.326, 1.47, 7.014], [9.404, 0.949, 3.849], [9.211, 8.25, 7.219], [0.266, 10.044, 9.21], [7.101, 4.9, 4.103], [8.32, 9.311, 10.212], [4.679, 6.067, 8.959], [0.841, 9.983, 6.004], [8.004, 3.206, 9.044]], "Hf": [[5.123, 7.428, 3.362], [5.715, 3.975, 7.231], [3.869, 10.379, 4.735], [2.742, 7.814, 0.97], [1.712, 3.107, 1.923], [3.312, 0.817, 0.095], [5.701, 8.676, 10.461], [9.656, 1.836, 6.641], [2.504, 4.703, 7.285], [7.524, 6.083, 0.706], [5.885, 8.034, 6.521], [8.98, 3.299, 1.661], [0.284, 4.816, 4.526], [2.054, 7.579, 4.81], [6.299, 0.466, 2.26], [2.971, 8.614, 7.984], [5.972, 0.504, 8.036], [6.756, 1.518, 5.227], [10.512, 6.685, 1.828], [0.947, 2.741, 9.318], [0.415, 0.032, 1.617]], "O": [[8.644, 2.277, 4.813], [2.792, 10.328, 6.788], [3.185, 1.602, 5.201], [4.173, 4.351, 8.661], [2.196, 1.098, 1.909], [6.973, 10.209, 9.458], [1.559, 6.285, 0.557], [8.11, 4.009, 10.578], [9.855, 9.992, 3.043], [6.352, 2.564, 8.949], [9.705, 10.317, 0.099], [6.652, 7.705, 4.669], [5.554, 10.291, 6.045], [1.016, 4.668, 8.713], [1.933, 9.563, 4.463], [4.957, 9.561, 3.186], [3.626, 3.803, 2.022], [5.723, 6.218, 7.467], [10.254, 3.859, 6.277], [5.068, 1.424, 0.896], [7.572, 8.687, 7.079], [2.133, 2.637, 7.583], [9.574, 2.447, 8.675], [0.976, 8.63, 1.548], [8.604, 5.428, 4.948], [10.415, 4.694, 2.51], [1.305, 0.689, 10.036], [0.189, 0.24, 7.596], [0.049, 0.836, 5.203], [4.031, 8.059, 5.377], [4.056, 4.378, 6.097], [5.139, 2.05, 6.774], [9.523, 6.215, 0.108], [5.897, 5.422, 10.196], [9.641, 8.721, 8.881], [1.701, 5.698, 5.687], [9.584, 6.521, 7.385], [5.285, 1.481, 3.811], [1.473, 8.25, 6.686], [7.102, 9.593, 1.179], [7.741, 1.163, 7.017], [7.434, 7.714, 10.037], [5.449, 5.489, 3.786], [7.782, 4.246, 7.608], [4.031, 0.867, 8.758], [10.331, 1.866, 2.56], [1.761, 3.644, 3.898], [7.644, 0.085, 4.013], [5.828, 7.303, 1.52], [3.098, 7.282, 2.907], [6.455, 3.616, 5.216], [9.892, 8.934, 5.754], [7.63, 4.685, 2.416], [7.712, 1.839, 1.982], [3.888, 9.538, 0.592], [3.053, 6.569, 7.983], [8.634, 7.258, 2.212], [0.183, 3.198, 0.508], [5.025, 8.956, 8.277], [2.71, 2.819, 10.481], [4.107, 7.328, 10.071], [1.638, 8.741, 9.45], [0.366, 6.85, 3.856]], "Y": [[8.602, 8.506, 4.045], [4.887, 3.543, 0.156], [0.393, 6.678, 9.17], [4.123, 3.449, 4.138]]}}, "run_times": ["melt and quench on the learned potential PET-MAD-S 1.6 (with VASP's single points, to correct its pressure), 6 runs (98 to 103 atoms): 4,266 to 5,385 s each on 4 vCPUs (Intel Xeon).", "r²SCAN+rVV10 relaxation in VASP, 6 runs (98 to 103 atoms): 304 to 621 s each on 16 vCPUs (AMD EPYC, Intel Xeon).", "r²SCAN response to a field in VASP, 4 runs (98 to 103 atoms): 903 to 1,719 s each on 16 vCPUs (AMD EPYC, Intel Xeon).", "r²SCAN+rVV10 force constants in VASP, 4 runs (98 to 103 atoms): 616 to 1,649 s each on 16 vCPUs (AMD EPYC, Intel Xeon).", "r²SCAN+rVV10 elastic constants in VASP, 6 runs (98 to 103 atoms): 710 to 1,176 s each on 16 vCPUs (AMD EPYC, Intel Xeon).", "HSE06 levels in VASP, 4 runs (98 to 103 atoms): 168 to 284 s each on 16 vCPUs (AMD EPYC, Intel Xeon).", "r²SCAN optical spectrum in VASP, 4 runs (98 to 103 atoms): 676 to 1,128 s each on 16 vCPUs (AMD EPYC, Intel Xeon)."]}